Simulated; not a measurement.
{"formula": "YTi2Ga4", "space_group": "I4/mmm", "property": "barrier to an atom's migration", "of": {"atom": "Ga", "mechanism": "vacancy", "path": "the easiest that leads in all three directions"}, "method": {"name": "r²SCAN in a supercell, on paths from nudged elastic bands in the learned potential PET-OMat", "program": "The DFT code, with UPET 0.3.1 and ASE 3.30 for the paths", "known_error": "For vacancies in eight pure metals in our tests, plain r²SCAN missed measured barriers by 0.12 eV on average."}, "notes": ["The barrier is the least energy, above the lowest form of one isolated vacancy, at which the hops that were found join into one network in three directions. The energy to make the vacancy, its binding to other defects, and zero-point motion are left out.", "The supercell has 56 atoms and repeats every 11.0 Å, with the crystal's lattice held. The vacancy is neutral, since the crystal is a metal.", "The potential's own figures and the size corrections come from structures that the learned potential PET-OMat relaxed and DFT didn't. The potential was trained on PBE.", "Each energy has its own size correction, for the strain between the defect and its periodic copies, which the potential finds in a cell of 224 atoms.", "PET-OMat takes no spins as input, and learned mostly from parallel ones.", "The search follows a limited number of forms and hops, and can miss a lower path.", "Fixed settings of the search for hops, unless a run says otherwise: BFGS relaxes the defect's forms to 0.015 eV/Å or for 150 steps, whichever comes first. Each hop is first relaxed halfway along, in up to 5 of the roomiest ways past the atoms in between. Only hops that may bear on a barrier, and a few more, get a band, by one of those ways. Another way gets one only if its middle lies below that band's top, so a lower way can be missed. A band starts with 5 to 9 images between its ends, and has springs of 1 eV/Å² and the improved tangent. FIRE moves it to 0.3 eV/Å or for 25 steps, and then, with its top image climbing and looser limits for the others, to 0.04 eV/Å or for 80 steps. A band that passes a resting place is split there. A top image that hasn't settled is then moved on its own, by BFGS. A hop is given up if its ends relax to other places, if over 0.12 eV/Å is left on its top image, or if an atom jumps over 2.2 Å between images. In a larger cell BFGS relaxes each form and saddle to 0.01 eV/Å or for 110 steps, with a saddle kept from moving along its unstable mode, or along its band if none is found. It counts as lost there if its fastest atom's distance to one of its 4 nearest neighbours changes by over 0.3 Å. Any band still running 120 minutes into the search is stopped, and so is any relaxation at 180 minutes.", "Fixed settings of the denser bands in PET-OMat: up to 12 hops that still have no saddle, and may decide the easiest path or the barrier that was asked for, get such bands from two starts, and keep the lower. Those have 7 to 35 images between their ends, whatever number the run has set, and springs of 5 eV/Å². FIRE moves them whole for up to 250 steps, and only then do their top images climb, by BFGS. They are given up 220 minutes into the search, and in this potential the search's other two limits on time are 180 minutes longer than usual.", "Fixed settings of DFT's correction of a hop: it takes up to 10 quasi-Newton steps, which start from the potential's force constants and move no atom over 0.2 Å. They end once the next is predicted to change the energy by under 0.02 eV, or 0.06 after the last that is allowed, and that change is added. A saddle whose first forces reach 0.15 eV/Å (rms) is also tested by a step off it, if any step is left.", "The remaining notes are on the crystal's structure and ground state.", "r²SCAN can give a metal moments that are too large, or that the real one lacks, and can choose the wrong order."], "caution": "Some of these results are doubtful; see the notes after them.", "values": {"barrier_in_all_three_directions_eV": 0.97, "hops_calculated_in_DFT": [{"between": "two Ga sites", "length_Å": 2.97, "saddle_above_the_lowest_form_eV": 0.97}], "neighbours_of_the_moving_atom": {"at_the_limiting_saddle": "2 Ti at 2.57 Å and 2 Y at 2.87 Å", "nearest_other_atom_there": "Ga at 3.13 Å", "nearest_Ti_there_had_they_not_moved": "2.36 Å", "nearest_Ti_when_it_is_on_its_lattice_site": "4 at 2.79 Å"}, "size_correction_in_the_barrier_eV": 0.04, "by_the_learned_potential_alone": {"barrier_in_all_three_directions_eV": 0.9, "energies_along_the_limiting_hop_without_size_correction_eV": [0.0, 0.2, 0.6, 0.86, 0.63, 0.23, 0.0], "limiting_hop_bows_by_Å": 0.0}}, "structure": {"cell": {"a": 6.68, "c": 5.547}, "sites": [["Y", "2a", 0, 0, 0], ["Ti", "4d", 0, 0.5, 0.25], ["Ga", "8h", 0.3057, 0.3057, 0]], "relaxed_in": "r²SCAN", "starting_structure": "a measured one from the Crystallography Open Database"}, "ground_state": {"method": "r²SCAN", "program": "dft", "energy_above_hull_meV_per_atom": 24, "magnetic_order": "antiferromagnetic"}, "notes_on_the_results": {"notes": ["For the vacancy, DFT's energy is that of a structure which the potential relaxed and DFT didn't, since DFT's forces on it were already small. The path also needs 1 other kind of hop, with a lower saddle, which this calculation left to the potential. Only hops between Ga's own sites were tried, though in an alloy a path through another element's may be lower.", "The supercell's net moment is 0.0 μB with the vacancy at rest, and 0.0 at the saddle. Each was started from one pattern of spins, and other states of the spins or orbitals, which weren't searched, could shift the barrier.", "On the potential's vacancy and saddle, r²SCAN found forces of 0.06 eV/Å (rms). Relaxing the saddle in r²SCAN moved atoms by up to 0.07 Å. That took 1 step for the saddle.", "Of 4 candidate hops, the potential has a finished band for 2. With no correction for the cell's size, it has the limiting hop's top at 0.86 eV. The lowest hop that this calculation left to the potential is one of 2.60 Å along a, with its top at 0.39 eV. Those with no finished band include one of 3.67 Å along ⟨110⟩, whose roughly relaxed middle lies at 2.60 eV.", "The easiest path takes 0.97 eV, by a calculation that rests partly on structures which only the potential relaxed.", "In the supercell the potential has 0.86 eV for the saddle that limits its own easiest path, and on the same structures, with no atom moved, a second potential, MACE-MPA-0, has 0.75 eV."]}, "run_times": {"this_property": ["The learned potential PET-OMat, relaxations and nudged elastic bands for a vacancy's hops, then single points of the smaller cell in MACE-MPA-0 (55 atoms, at least 2 paths, minima and saddles relaxed again with 223 atoms): 95 s on 16 vCPUs (AMD EPYC).", "The learned potential PET-OMat, finite-difference Hessian to precondition DFT's steps, 2 runs (55 atoms): 48 to 51 s each on 4 vCPUs (AMD EPYC).", "r²SCAN single point, 3 runs (55 atoms, 63 k-points, spin-polarised): 2.0 to 5.3 min each on 16 vCPUs (AMD EPYC), summing to 12 min.", "Together these used 3.8 vCPU-hours."]}}